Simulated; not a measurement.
{"formula": "CeH2Cl6", "space_group": "C2/c", "property": "band gap", "method": {"name": "HSE06, without phonons or spin–orbit coupling, but for the values that name the coupling", "program": "dft", "known_error": "In our three tests on gaps that end in an empty f level, HSE06 without spin–orbit coupling lay 0 to 1.1 eV above the measured optical gap."}, "notes": ["The change that spin–orbit coupling makes to the gap is from HSE06 made self-consistent with it.", "Coordinates of k are in the reciprocal axes of the conventional cell."], "structure": {"cell": {"a": 12.496, "b": 10.941, "c": 6.461, "beta": 99.42}, "sites": [["Ce", "4e", 0, 0.1249, 0.25], ["H", "8f", 0.1236, 0.4793, 0.4639], ["Cl", "8f", 0.1177, 0.0686, 0.6237], ["Cl", "8f", 0.1312, 0.263, 0.1112], ["Cl", "8f", 0.1273, 0.4049, 0.6204]], "relaxed_in": "r²SCAN+rVV10", "starting_structure": "a calculated one from the Alexandria database"}, "values": {"band_gap_eV": 2.7, "gap_type": "direct", "valence_top_at": "zone-boundary point k = (1, 0, 0)", "conduction_bottom_at": "zone-boundary point k = (1, 0, 0)", "least_direct_gap_eV": 2.7, "band_gap_with_spin_orbit_eV": 2.58, "least_direct_gap_with_spin_orbit_eV": 2.58}, "ground_state": {"method": "r²SCAN+rVV10", "program": "dft", "energy_above_hull_meV_per_atom": 48, "band_gap_eV": 1.52, "magnetic_order": "none"}, "notes_on_the_results": {"notes": ["The conduction bands are as low at Γ, to within 0.01 eV."]}, "run_times": {"this_property": ["HSE06 single point with band energies, 2 runs (18 atoms): 66 s (8 k-points, bands at 3 k-points) and 3.6 min (30 k-points, bands at 5 k-points) on 16 vCPUs (Intel Xeon).", "r²SCAN+SOC single point with band energies (18 atoms, 18 k-points, with a search for the band edges over many further k-points): 13 s on 16 vCPUs (Intel Xeon).", "HSE06+SOC single point with band energies (18 atoms, 8 k-points, bands at 1 k-point): 7.2 min on 16 vCPUs (Intel Xeon).", "r²SCAN single point (18 atoms, 30 k-points): 10 s on 4 vCPUs (Intel Xeon).", "r²SCAN single point (18 atoms, 90 k-points): 11 s on 16 vCPUs (Intel Xeon).", "r²SCAN single point with band energies, 2 runs (18 atoms, 30 k-points): 11 s (bands at 33 k-points) and 14 s (bands at 82 k-points) on 16 vCPUs.", "Together these used 3.4 vCPU-hours."]}}